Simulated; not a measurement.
{"formula": "CuGaSe2", "space_group": "I-42d", "property": "point defect", "of": {"defect": "Tm on Cu's site"}, "method": {"name": "HSE06 supercell at one k-point, with the atoms relaxed from where r²SCAN left them after a search in PBEsol, and corrected for its size, with r²SCAN's changes of energy in a larger supercell of 128 atoms, with the 4f electrons of Tm held in the core, as many as Tm³⁺ has", "program": "VASP 6.6.1, with our DFT code for the band gap and the permittivities, and pydefect 0.10.1 for the correction", "known_error": "This sort of defect wasn't checked systematically, but donors' levels deeper than 0.1 eV were 0.3 eV from measured ones on average, and anion vacancies' 0.5 eV; any level at which the 4f shell of Tm gains or loses an electron is missing, and so is any charge that needs one; those tests had no larger supercell and no relaxation in the hybrid."}, "notes": ["Charges from +2 to 0 were calculated, in a supercell of 48 atoms whose images lie 10.5 Å apart. There, at one mean-value k-point, away from Γ, VASP relaxed eight defect structures with PBEsol, and then, with r²SCAN, the best at each charge that the defect held. A relaxation stops, often at its first step in the second functional, once it is predicted to gain under 4 meV more in the first or 8 meV in the second, and that gain is counted. One that runs out of steps may have up to 50 meV left. The size correction (after Kumagai and Oba) uses a static permittivity of 11.7 to 12.5 by axis.", "Only the nearest neighbours are listed, so longer bonds may be left out.", "The remaining notes are on the crystal's structure and ground state.", "r²SCAN puts Cu's and Ag's filled d levels too high, so such a compound's gap is typically 0.6 to 1.1 eV too narrow, and can close."], "caution": "Some of these results are doubtful; see the notes after them.", "values": {"host_band_gap_eV": 1.42, "stable_charges": [2, 0], "further_charges_may_be_stable": true, "transition_levels": [{"charges": "+2/0", "above_valence_band_eV": 1.37, "below_conduction_band_eV": 0.05}]}, "structure": {"cell": {"a": 5.608, "c": 11.099}, "sites": [["Cu", "4a", 0, 0, 0], ["Ga", "4b", 0, 0, 0.5], ["Se", "8d", 0.2464, 0.25, 0.125]], "relaxed_in": "r²SCAN", "starting_structure": "a measured one from the Crystallography Open Database"}, "ground_state": {"method": "r²SCAN", "program": "our DFT code", "energy_above_hull_meV_per_atom": 0, "magnetic_order": "none"}, "notes_on_the_results": {"notes": ["VASP then relaxed the perfect cell and three of the defect's structures in HSE06, on the same lattice. The perfect cell's atoms moved by up to 0.03 Å, which gained 0.07 eV, and the defect's structures were given the same moves beforehand. The valence-band top is the perfect cell's highest level, moved by r²SCAN's step from its k-point to the true top. The gap of 1.42 eV is HSE06's by our DFT code on r²SCAN's structure, plus the 0.07 eV by which relaxing widened it at the cell's k-point.", "With r²SCAN, VASP also relaxed the states that are stable or nearly so in a larger supercell, of 128 atoms whose images lie 15.8 Å apart, and corrected them likewise. That changed their energies by +0.03 eV at +2, +0.08 eV at +1 and +0.18 eV at 0. HSE06 wasn't run in that cell, and its energies at those charges are given the same changes.", "As the Fermi level rises through the gap, the defect's charge goes from +2 to 0. (+2/0) lies 1.37 eV above the valence-band top and 0.05 eV below the conduction-band bottom. It takes more than one electron at once, but there the charge +1 lies 0.01 eV higher by a hydrogen-like estimate, so near that a negative U isn't shown. No negative state was found to be stable in the gap.", "Counting from the valence-band top, the study from r²SCAN's energies, in HSE06's gap of 1.35 eV on r²SCAN's structure, has (+2/+1) shallow, about 0.04 eV from the conduction-band bottom by a hydrogen-like model; (+1/0) at 1.32 eV.", "At a charge of +2, it has 4 Se at 2.67 Å, where Cu had 4 Se at 2.42 Å. At a charge of 0, it has 4 Se at 2.60 to 2.84 Å and 1 Ga at 2.86 Å, where Cu had 4 Se at 2.42 Å, and lies 0.6 Å off the site, and one Ga atom has moved 0.8 Å towards the defect's site.", "The defect's own relaxation in HSE06 gained 0.01 eV at +2, 0.02 eV at +1 and 0.03 eV at 0.", "The 4f electrons of Tm are held in the core, so any band edge, level or trapping that they would bring is left out. No run was made at a negative charge, since the search stops where PBEsol shows no level of the defect's own for more electrons, so such a state isn't ruled out.", "A charge of +1 came out stable in r²SCAN, and here its energy is only an estimate, so the level that skips it may be false."]}, "run_times": {"this_property": ["Our DFT code, r²SCAN single point (8 atoms, 75 k-points): 12 s on 4 vCPUs (Intel Xeon).", "Our DFT code, HSE06 single point with band energies (8 atoms, 5×5×5 k-mesh, bands at 1 k-point): 2.5 min on 16 vCPUs (Intel Xeon).", "Our DFT code, r²SCAN single point with band energies (8 atoms, 5×5×5 k-mesh, bands at 4 k-points): 17 s on 4 vCPUs (Intel Xeon).", "Our DFT code, r²SCAN DFPT Γ-point phonons, permittivity and Born charges with their ground state (8 atoms, 245 k-points, 245-point k-mesh for the density and further k-points of its own for the field's response): 2.4 min on 16 vCPUs (Intel Xeon).", "pydefect, finite-size charge corrections, 11 runs: 1 to 3 s each on 4 vCPUs (AMD EPYC), summing to 21 s.", "Its runs, timed or not, include those on the perfect crystal, and the semilocal search for the defect's structures."]}}